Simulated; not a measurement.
{"material": "amorphous BeO on InP", "family": "amorphous insulators on silicon, germanium and other cubic channels", "design": {"channel": "InP", "host": "Be", "guest": null, "share": 0.5, "nitrogen": 0}, "what": "one periodic stack of amorphous BeO and InP(001), with two interfaces", "formula": "Be105In48O117P40", "method": "A stack is periodic, with two abrupt interfaces on InP(001), and has no native oxide, interlayer, hydrogen or fixed charge. Both of the channel's faces end in In. The insulator has just enough extra anions to take the electrons of the faces' cut bonds. The insulator was melted and quenched between the faces by the learned potential PET-MAD, with every mass set to 25 u, under restraints that keep the channel whole, its back bonds free of anions, the anions apart and the film unpolarised. Then r²SCAN relaxed it for up to about eight steps at one k-point, with the channel's inner planes held, and lined up the two sides by the potentials at their atoms. The insulator's edges are medians over 6 cells of the glass alone, which PET-MAD quenched and r²SCAN relaxed. They are from PBE0 with 1/ε∞ of exact exchange, in one snapshot of PET-MAD's zero-point and 300 K vibrations. The channel's edges are HSE06's at r²SCAN's lattice, with the valence edge raised as spin–orbit coupling raises r²SCAN's. The code is our DFT code, but for the channel's lattice and spin–orbit shift and the glass's ε∞, which are VASP's.", "check_against_measurements": {"summary": "This method failed its check, against internal photoemission from one group on 12 channels and photoemission from seven groups on silicon. Between channels, a change in the insulator's conduction edge over the channel's valence edge was 0.68 eV off (root mean square), where 0.5 was allowed and predicting no change gives 0.70. A change of insulator was 0.69 eV off for electrons, against 0.64, and 0.87 for holes, against 0.92. Without silica, both were about twice as far off as predicting no change. Against internal photoemission, the conduction edges of insulators other than silica lay 0.5 eV too low on silicon, on average, and 0.5 eV too high on germanium. Barriers for holes were 0.7 eV too high on average, and Al₂O₃'s and HfO₂'s on silicon 0.9 to 2.3 eV too high. Nine of the alloy channels weren't compared, SiGe among them. The channel's gap, which the barrier for electrons subtracts, is unchecked, as are the density, the permittivity and the bonds.", "properties": {}}, "caveats": ["The potential feels no long-range field, and it sets where the ions near the interface end up, and so the interface's dipole. Melting eight pairs again in r²SCAN moved their mean barriers by up to 0.7 eV, and the standard errors leave that out.", "A stack has a gap if r²SCAN gives it over 0.3 eV at its one k-point. The others are averaged in, and the mean is unsound if they are the majority.", "By our own rule, a cell is partly crystallised if its cations' strongest Bragg peak is over half a perfect crystal's. Glassy ones have 0.15 to 0.4 of it, and some lie between.", "The hybrid's gaps of these glasses can miss those of real films by about 2 eV either way. Silica's is 9.9 eV against a measured 8.9 (Afanas'ev and Stesmans, 2000)."], "this_stack": {"electron_barrier_ev": 4.307, "hole_barrier_ev": 2.699, "r2scan_gap_at_one_k_point_ev": 1.781}, "mean_of_all_stacks": {"electron_barrier_ev": 4.025, "hole_barrier_ev": 2.981, "percent_with_a_gap": 100.0}, "partly_crystallised": false, "strongest_bragg_peak_of_the_cations": 0.13, "mean_atom_of_the_channel_faces": {"bonds_to_insulator_anions": 2.125, "bonds_to_insulator_cations": 0.375, "bonds_along_the_face": 0.0, "share_with_under_four_bonds": 0.0}, "largest_force_left_ev_angstrom": 0.138, "quench_ps": 14.7, "structure_from_learned_potential": {"lattice_angstrom": [[11.81, 0.0, 0.0], [0.0, 11.81, 0.0], [0.0, 0.0, 31.533]], "sites_fractional": [["In", 0.9832, 0.9965, 0.4607], ["In", 0.2648, 0.2594, 0.4638], ["In", 0.0439, 0.5393, 0.4749], ["In", 0.2609, 0.7743, 0.4639], ["In", 0.5113, 0.9924, 0.467], ["In", 0.7214, 0.2233, 0.4665], ["In", 0.4809, 0.4846, 0.4717], ["In", 0.7818, 0.7552, 0.463], ["P", 0.1251, 0.383, 0.4236], ["P", 0.3835, 0.1236, 0.4222], ["P", 0.1275, 0.8884, 0.4179], ["P", 0.3757, 0.6253, 0.4237], ["P", 0.6203, 0.3772, 0.4249], ["P", 0.8626, 0.1281, 0.416], ["P", 0.6314, 0.8654, 0.4205], ["P", 0.8932, 0.6189, 0.4198], ["In", 0.9995, 0.254, 0.3755], ["In", 0.2551, 0.0076, 0.373], ["In", 0.0041, 0.7535, 0.3735], ["In", 0.25, 0.5013, 0.3746], ["In", 0.5026, 0.2534, 0.3743], ["In", 0.746, 0.9959, 0.3725], ["In", 0.5004, 0.7476, 0.3748], ["In", 0.753, 0.5013, 0.3761], ["P", 0.125, 0.125, 0.3277], ["P", 0.375, 0.375, 0.3277], ["P", 0.125, 0.625, 0.3277], ["P", 0.375, 0.875, 0.3277], ["P", 0.625, 0.125, 0.3277], ["P", 0.875, 0.375, 0.3277], ["P", 0.625, 0.625, 0.3277], ["P", 0.875, 0.875, 0.3277], ["In", 0.0, 0.0, 0.2809], ["In", 0.25, 0.25, 0.2809], ["In", 0.0, 0.5, 0.2809], ["In", 0.25, 0.75, 0.2809], ["In", 0.5, 0.0, 0.2809], ["In", 0.75, 0.25, 0.2809], ["In", 0.5, 0.5, 0.2809], ["In", 0.75, 0.75, 0.2809], ["P", 0.125, 0.375, 0.2341], ["P", 0.375, 0.125, 0.2341], ["P", 0.125, 0.875, 0.2341], ["P", 0.375, 0.625, 0.2341], ["P", 0.625, 0.375, 0.2341], ["P", 0.875, 0.125, 0.2341], ["P", 0.625, 0.875, 0.2341], ["P", 0.875, 0.625, 0.2341], ["In", 0.0, 0.25, 0.1873], ["In", 0.25, 0.0, 0.1873], ["In", 0.0, 0.75, 0.1873], ["In", 0.25, 0.5, 0.1873], ["In", 0.5, 0.25, 0.1873], ["In", 0.75, 0.0, 0.1873], ["In", 0.5, 0.75, 0.1873], ["In", 0.75, 0.5, 0.1873], ["P", 0.125, 0.125, 0.1404], ["P", 0.375, 0.375, 0.1404], ["P", 0.125, 0.625, 0.1404], ["P", 0.375, 0.875, 0.1404], ["P", 0.625, 0.125, 0.1404], ["P", 0.875, 0.375, 0.1404], ["P", 0.625, 0.625, 0.1404], ["P", 0.875, 0.875, 0.1404], ["In", 0.0008, 0.0014, 0.092], ["In", 0.2511, 0.2451, 0.0935], ["In", 0.0085, 0.4863, 0.093], ["In", 0.253, 0.7502, 0.0928], ["In", 0.5034, 0.9992, 0.0965], ["In", 0.7584, 0.24, 0.0912], ["In", 0.5034, 0.4968, 0.0929], ["In", 0.7619, 0.739, 0.098], ["P", 0.1247, 0.3545, 0.0413], ["P", 0.3855, 0.1234, 0.0493], ["P", 0.1382, 0.8832, 0.0451], ["P", 0.3843, 0.6292, 0.0458], ["P", 0.6249, 0.3641, 0.0436], ["P", 0.8763, 0.1139, 0.0406], ["P", 0.6442, 0.8775, 0.0572], ["P", 0.8828, 0.6168, 0.0513], ["In", 0.039, 0.194, 0.9904], ["In", 0.282, 0.9937, 0.9988], ["In", 0.0106, 0.7451, 0.0069], ["In", 0.2517, 0.4993, 0.0039], ["In", 0.4763, 0.2651, 0.9975], ["In", 0.7638, 0.9503, 0.996], ["In", 0.5417, 0.7444, 0.0102], ["In", 0.7443, 0.5069, 0.0063], ["Be", 0.1231, 0.4992, 0.6343], ["O", 0.1143, 0.867, 0.5589], ["O", 0.8854, 0.855, 0.5773], ["O", 0.0386, 0.8253, 0.6388], ["O", 0.4472, 0.6828, 0.6181], ["O", 0.1971, 0.3929, 0.6603], ["Be", 0.6937, 0.6663, 0.769], ["O", 0.036, 0.6156, 0.6493], ["Be", 0.9768, 0.608, 0.7398], ["O", 0.5856, 0.0401, 0.892], ["Be", 0.5273, 0.962, 0.6637], ["O", 0.9332, 0.5298, 0.5248], ["Be", 0.8288, 0.2727, 0.8966], ["O", 0.7398, 0.6238, 0.7156], ["O", 0.9846, 0.2731, 0.7591], ["Be", 0.7499, 0.8669, 0.8036], ["O", 0.0195, 0.4518, 0.6029], ["O", 0.5426, 0.3284, 0.5576], ["Be", 0.166, 0.2594, 0.6589], ["O", 0.4182, 0.2992, 0.7758], ["Be", 0.6351, 0.8034, 0.9211], ["O", 0.8068, 0.5348, 0.9457], ["O", 0.6263, 0.5133, 0.6059], ["O", 0.0007, 0.9818, 0.7073], ["Be", 0.2333, 0.37, 0.5383], ["Be", 0.1239, 0.5955, 0.9422], ["O", 0.4489, 0.1584, 0.9475], ["O", 0.3463, 0.9211, 0.5749], ["O", 0.5994, 0.8739, 0.9632], ["O", 0.4975, 0.2506, 0.853], ["Be", 0.1229, 0.4674, 0.8905], ["O", 0.4906, 0.9258, 0.8278], ["O", 0.9847, 0.0232, 0.6166], ["Be", 0.5111, 0.5867, 0.8069], ["O", 0.5141, 0.6084, 0.6839], ["Be", 0.7085, 0.2708, 0.7786], ["Be", 0.4834, 0.1369, 0.6749], ["Be", 0.246, 0.0891, 0.7905], ["O", 0.0071, 0.1201, 0.5042], ["O", 0.7616, 0.8668, 0.7096], ["O", 0.0778, 0.2093, 0.6888], ["Be", 0.435, 0.4982, 0.6851], ["Be", 0.206, 0.584, 0.5598], ["Be", 0.1599, 0.8847, 0.8104], ["Be", 0.5334, 0.7765, 0.5989], ["Be", 0.9606, 0.361, 0.8482], ["Be", 0.4989, 0.8107, 0.8006], ["O", 0.921, 0.2525, 0.6378], ["Be", 0.7871, 0.882, 0.6627], ["Be", 0.4279, 0.0087, 0.6008], ["Be", 0.6955, 0.0949, 0.9111], ["O", 0.7295, 0.401, 0.7835], ["Be", 0.8258, 0.5228, 0.7012], ["Be", 0.642, 0.3216, 0.7051], ["Be", 0.4261, 0.3818, 0.5478], ["O", 0.3519, 0.0904, 0.8855], ["Be", 0.6037, 0.458, 0.5597], ["O", 0.3847, 0.8817, 0.492], ["O", 0.2649, 0.2286, 0.8253], ["Be", 0.2837, 0.2946, 0.7833], ["O", 0.0196, 0.0423, 0.956], ["Be", 0.863, 0.9848, 0.5958], ["O", 0.2969, 0.2862, 0.9008], ["O", 0.1395, 0.1011, 0.7609], ["Be", 0.246, 0.392, 0.7089], ["Be", 0.0123, 0.8846, 0.5927], ["O", 0.5094, 0.7634, 0.547], ["Be", 0.8056, 0.7323, 0.6038], ["O", 0.0167, 0.5269, 0.9183], ["Be", 0.0323, 0.5803, 0.8199], ["Be", 0.0781, 0.1962, 0.5315], ["Be", 0.9436, 0.1855, 0.7925], ["O", 0.7539, 0.9699, 0.6268], ["Be", 0.0905, 0.9881, 0.7432], ["Be", 0.8119, 0.7394, 0.703], ["Be", 0.7663, 0.0821, 0.8068], ["Be", 0.3919, 0.9597, 0.7957], ["Be", 0.4214, 0.8454, 0.7221], ["Be", 0.0833, 0.8449, 0.8961], ["O", 0.6449, 0.6355, 0.978], ["O", 0.9509, 0.8632, 0.8935], ["O", 0.0454, 0.6471, 0.7774], ["O", 0.7061, 0.2858, 0.6655], ["O", 0.3598, 0.3753, 0.501], ["Be", 0.8993, 0.1604, 0.5331], ["Be", 0.4397, 0.7071, 0.6674], ["O", 0.1965, 0.961, 0.6616], ["Be", 0.0932, 0.749, 0.537], ["O", 0.7776, 0.609, 0.8008], ["O", 0.106, 0.8097, 0.8451], ["O", 0.6672, 0.2247, 0.7368], ["Be", 0.5201, 0.5519, 0.629], ["O", 0.8737, 0.8865, 0.4902], ["O", 0.9954, 0.2262, 0.569], ["O", 0.1552, 0.4799, 0.5338], ["Be", 0.8628, 0.8208, 0.9248], ["Be", 0.3262, 0.2197, 0.5963], ["O", 0.0893, 0.3456, 0.8721], ["O", 0.1305, 0.1316, 0.8824], ["O", 0.4472, 0.2272, 0.7059], ["Be", 0.7826, 0.3649, 0.5435], ["Be", 0.3689, 0.213, 0.8605], ["Be", 0.9481, 0.2006, 0.6822], ["O", 0.655, 0.8004, 0.7757], ["Be", 0.1882, 0.7048, 0.8678], ["O", 0.8644, 0.3928, 0.8831], ["Be", 0.7561, 0.5036, 0.6107], ["Be", 0.9711, 0.7351, 0.6659], ["Be", 0.8524, 0.6903, 0.8223], ["O", 0.2048, 0.3159, 0.7457], ["O", 0.6996, 0.1929, 0.8169], ["O", 0.8297, 0.4786, 0.6556], ["O", 0.8672, 0.8157, 0.812], ["O", 0.2443, 0.1802, 0.6325], ["O", 0.7147, 0.4699, 0.5308], ["O", 0.1824, 0.9382, 0.9076], ["O", 0.3068, 0.7589, 0.8814], ["O", 0.5837, 0.5948, 0.7651], ["Be", 0.4741, 0.0933, 0.9061], ["Be", 0.6047, 0.5707, 0.7167], ["O", 0.1346, 0.5754, 0.8548], ["Be", 0.6303, 0.2227, 0.8572], ["O", 0.2438, 0.9819, 0.8225], ["Be", 0.6905, 0.0559, 0.5426], ["O", 0.3582, 0.4486, 0.718], ["Be", 0.5411, 0.2042, 0.573], ["O", 0.9418, 0.2254, 0.8392], ["Be", 0.3023, 0.3908, 0.9306], ["Be", 0.3073, 0.4359, 0.6216], ["O", 0.6057, 0.0856, 0.6692], ["O", 0.6845, 0.9123, 0.5444], ["Be", 0.6649, 0.8996, 0.5955], ["O", 0.1063, 0.8727, 0.7662], ["O", 0.7508, 0.7509, 0.9139], ["O", 0.8333, 0.052, 0.5515], ["Be", 0.9473, 0.3364, 0.5965], ["O", 0.5371, 0.916, 0.6142], ["O", 0.0852, 0.6541, 0.5708], ["O", 0.4874, 0.5247, 0.5373], ["Be", 0.4845, 0.873, 0.938], ["O", 0.7085, 0.2193, 0.8977], ["Be", 0.7368, 0.6439, 0.9419], ["Be", 0.6548, 0.7727, 0.5451], ["O", 0.3165, 0.3508, 0.58], ["Be", 0.5927, 0.9803, 0.8471], ["O", 0.3517, 0.7874, 0.6864], ["Be", 0.894, 0.4824, 0.9156], ["O", 0.3683, 0.3872, 0.9734], ["Be", 0.8032, 0.5749, 0.5379], ["O", 0.8801, 0.826, 0.9745], ["O", 0.8376, 0.6039, 0.5923], ["O", 0.1169, 0.7028, 0.4917], ["Be", 0.1024, 0.7105, 0.6183], ["O", 0.2324, 0.7676, 0.6192], ["O", 0.9267, 0.4921, 0.7305], ["Be", 0.0321, 0.7689, 0.7578], ["Be", 0.4807, 0.3392, 0.8175], ["Be", 0.9088, 0.0804, 0.9342], ["O", 0.845, 0.1279, 0.6967], ["O", 0.7106, 0.9754, 0.8253], ["Be", 0.9311, 0.5432, 0.626], ["Be", 0.6705, 0.0791, 0.6265], ["Be", 0.8268, 0.9145, 0.5356], ["Be", 0.4412, 0.6456, 0.546], ["Be", 0.19, 0.2569, 0.868], ["O", 0.4789, 0.6964, 0.8273], ["O", 0.6716, 0.7637, 0.5975], ["Be", 0.4328, 0.7462, 0.8687], ["Be", 0.0319, 0.5239, 0.5586], ["Be", 0.9624, 0.3988, 0.7636], ["O", 0.5737, 0.4239, 0.7223], ["O", 0.9308, 0.206, 0.9205], ["Be", 0.4476, 0.3537, 0.7294], ["O", 0.1106, 0.714, 0.914], ["O", 0.643, 0.1239, 0.5828], ["O", 0.5228, 0.4579, 0.8143], ["Be", 0.0562, 0.9558, 0.6616], ["O", 0.2179, 0.1246, 0.9595], ["O", 0.401, 0.8464, 0.7683], ["O", 0.8742, 0.0781, 0.7775], ["Be", 0.7206, 0.1715, 0.6952], ["O", 0.7863, 0.0346, 0.9383], ["O", 0.3626, 0.8897, 0.9532], ["Be", 0.4265, 0.1788, 0.7514], ["O", 0.3728, 0.0775, 0.7714], ["Be", 0.2303, 0.8645, 0.5825], ["O", 0.3126, 0.6667, 0.5508], ["Be", 0.0176, 0.2077, 0.8795], ["O", 0.2378, 0.5497, 0.6101], ["Be", 0.6453, 0.858, 0.7301], ["O", 0.1897, 0.2502, 0.5229], ["O", 0.8199, 0.2612, 0.5174], ["Be", 0.8971, 0.0464, 0.7287], ["O", 0.9508, 0.4553, 0.8101], ["Be", 0.1038, 0.2222, 0.7389], ["Be", 0.9633, 0.8066, 0.8481], ["O", 0.5173, 0.7916, 0.9021], ["O", 0.4061, 0.0372, 0.6561], ["O", 0.8143, 0.3735, 0.591], ["O", 0.8384, 0.7599, 0.6525], ["O", 0.1254, 0.6199, 0.9901], ["O", 0.4259, 0.1417, 0.5837], ["Be", 0.3136, 0.6684, 0.6032], ["Be", 0.1295, 0.0565, 0.9273], ["O", 0.9499, 0.7258, 0.7172], ["Be", 0.8155, 0.4848, 0.8024], ["O", 0.7357, 0.6909, 0.5205], ["Be", 0.3198, 0.1713, 0.9289], ["Be", 0.8043, 0.3346, 0.64], ["Be", 0.257, 0.8424, 0.66], ["O", 0.5393, 0.8807, 0.7032], ["O", 0.6284, 0.0966, 0.4981], ["O", 0.4259, 0.4623, 0.6393], ["Be", 0.2321, 0.031, 0.8692], ["O", 0.944, 0.6595, 0.8532], ["Be", 0.9749, 0.1538, 0.6096], ["O", 0.2174, 0.4905, 0.9293], ["Be", 0.2744, 0.0628, 0.6535], ["Be", 0.0312, 0.6288, 0.8867], ["Be", 0.4084, 0.8537, 0.5389], ["Be", 0.6096, 0.4602, 0.7746], ["Be", 0.284, 0.8532, 0.9144]]}, "structure_after_r2scan": {"lattice_angstrom": [[11.81, 0.0, 0.0], [0.0, 11.81, 0.0], [0.0, 0.0, 31.533]], "sites_fractional": [["In", 0.9801, 0.0019, 0.464], ["In", 0.2578, 0.2608, 0.4657], ["In", 0.0356, 0.5431, 0.4746], ["In", 0.2549, 0.7755, 0.4645], ["In", 0.5075, 0.9957, 0.467], ["In", 0.7197, 0.2274, 0.4662], ["In", 0.4787, 0.4859, 0.4721], ["In", 0.7765, 0.7603, 0.463], ["P", 0.1206, 0.3846, 0.4241], ["P", 0.3791, 0.127, 0.423], ["P", 0.1234, 0.8935, 0.4192], ["P", 0.3724, 0.6277, 0.4243], ["P", 0.6185, 0.3806, 0.4245], ["P", 0.8619, 0.13, 0.4168], ["P", 0.6271, 0.8689, 0.4203], ["P", 0.889, 0.6239, 0.4196], ["In", 0.9996, 0.254, 0.3758], ["In", 0.2548, 0.0077, 0.3736], ["In", 0.0048, 0.7557, 0.3741], ["In", 0.249, 0.5003, 0.3755], ["In", 0.5016, 0.2535, 0.3748], ["In", 0.7466, 0.9967, 0.373], ["In", 0.4988, 0.7472, 0.375], ["In", 0.7528, 0.502, 0.3762], ["P", 0.125, 0.125, 0.3277], ["P", 0.375, 0.375, 0.3277], ["P", 0.125, 0.625, 0.3277], ["P", 0.375, 0.875, 0.3277], ["P", 0.625, 0.125, 0.3277], ["P", 0.875, 0.375, 0.3277], ["P", 0.625, 0.625, 0.3277], ["P", 0.875, 0.875, 0.3277], ["In", 0.0, 0.0, 0.2809], ["In", 0.25, 0.25, 0.2809], ["In", 0.0, 0.5, 0.2809], ["In", 0.25, 0.75, 0.2809], ["In", 0.5, 0.0, 0.2809], ["In", 0.75, 0.25, 0.2809], ["In", 0.5, 0.5, 0.2809], ["In", 0.75, 0.75, 0.2809], ["P", 0.125, 0.375, 0.2341], ["P", 0.375, 0.125, 0.2341], ["P", 0.125, 0.875, 0.2341], ["P", 0.375, 0.625, 0.2341], ["P", 0.625, 0.375, 0.2341], ["P", 0.875, 0.125, 0.2341], ["P", 0.625, 0.875, 0.2341], ["P", 0.875, 0.625, 0.2341], ["In", 0.0, 0.25, 0.1873], ["In", 0.25, 0.0, 0.1873], ["In", 0.0, 0.75, 0.1873], ["In", 0.25, 0.5, 0.1873], ["In", 0.5, 0.25, 0.1873], ["In", 0.75, 0.0, 0.1873], ["In", 0.5, 0.75, 0.1873], ["In", 0.75, 0.5, 0.1873], ["P", 0.125, 0.125, 0.1404], ["P", 0.375, 0.375, 0.1404], ["P", 0.125, 0.625, 0.1404], ["P", 0.375, 0.875, 0.1404], ["P", 0.625, 0.125, 0.1404], ["P", 0.875, 0.375, 0.1404], ["P", 0.625, 0.625, 0.1404], ["P", 0.875, 0.875, 0.1404], ["In", 0.0019, 0.9986, 0.0933], ["In", 0.2512, 0.2461, 0.0939], ["In", 0.0067, 0.4885, 0.0928], ["In", 0.2504, 0.752, 0.0923], ["In", 0.5013, 0.0008, 0.0964], ["In", 0.7551, 0.2426, 0.092], ["In", 0.5028, 0.4963, 0.0924], ["In", 0.7627, 0.7378, 0.0976], ["P", 0.1247, 0.3572, 0.0423], ["P", 0.384, 0.1255, 0.0484], ["P", 0.1338, 0.8841, 0.0431], ["P", 0.3804, 0.6279, 0.0456], ["P", 0.6202, 0.3608, 0.042], ["P", 0.8717, 0.1108, 0.0442], ["P", 0.6398, 0.8748, 0.0579], ["P", 0.8798, 0.6153, 0.0491], ["In", 0.0383, 0.1875, 0.9999], ["In", 0.2773, 0.0012, 0.9974], ["In", 0.0048, 0.7462, 0.0042], ["In", 0.2476, 0.5028, 0.0021], ["In", 0.4665, 0.2683, 0.9945], ["In", 0.7575, 0.9539, 0.9988], ["In", 0.5395, 0.7398, 0.0109], ["In", 0.7415, 0.5021, 0.0042], ["Be", 0.1076, 0.5061, 0.6337], ["O", 0.1, 0.8739, 0.5579], ["O", 0.8713, 0.8631, 0.577], ["O", 0.0231, 0.8311, 0.6375], ["O", 0.4329, 0.6901, 0.618], ["O", 0.1793, 0.3984, 0.6593], ["Be", 0.6785, 0.6737, 0.7687], ["O", 0.021, 0.6237, 0.649], ["Be", 0.9584, 0.6157, 0.7391], ["O", 0.5624, 0.039, 0.8913], ["Be", 0.5112, 0.9708, 0.6635], ["O", 0.9201, 0.537, 0.5236], ["Be", 0.7981, 0.2559, 0.8858], ["O", 0.7199, 0.6341, 0.7148], ["O", 0.9525, 0.2773, 0.7426], ["Be", 0.7313, 0.8741, 0.8027], ["O", 0.004, 0.4612, 0.6023], ["O", 0.5305, 0.3359, 0.5577], ["Be", 0.1531, 0.264, 0.6558], ["O", 0.3923, 0.3068, 0.7749], ["Be", 0.6167, 0.7956, 0.9219], ["O", 0.7911, 0.5228, 0.9408], ["O", 0.6114, 0.523, 0.6056], ["O", 0.9798, 0.9828, 0.7058], ["Be", 0.218, 0.3766, 0.5396], ["Be", 0.1074, 0.5919, 0.9415], ["O", 0.426, 0.1552, 0.9472], ["O", 0.3322, 0.9282, 0.5737], ["O", 0.5782, 0.8648, 0.9634], ["O", 0.4741, 0.2514, 0.8499], ["Be", 0.1146, 0.4778, 0.8865], ["O", 0.4624, 0.9348, 0.8261], ["O", 0.968, 0.0323, 0.618], ["Be", 0.4883, 0.5928, 0.8061], ["O", 0.4941, 0.6172, 0.6853], ["Be", 0.6947, 0.2775, 0.7804], ["Be", 0.4667, 0.1462, 0.6739], ["Be", 0.2151, 0.102, 0.7917], ["O", 0.9984, 0.1267, 0.5076], ["O", 0.7459, 0.8805, 0.7082], ["O", 0.0705, 0.2021, 0.6843], ["Be", 0.4156, 0.507, 0.685], ["Be", 0.1918, 0.5908, 0.5594], ["Be", 0.1354, 0.8914, 0.8109], ["Be", 0.5193, 0.7836, 0.5985], ["Be", 0.9635, 0.3564, 0.8434], ["Be", 0.4527, 0.818, 0.802], ["O", 0.9081, 0.2718, 0.6428], ["Be", 0.7725, 0.8914, 0.6613], ["Be", 0.413, 0.0164, 0.5999], ["Be", 0.6661, 0.1003, 0.9133], ["O", 0.7108, 0.408, 0.7842], ["Be", 0.8055, 0.5351, 0.6999], ["Be", 0.6249, 0.329, 0.7079], ["Be", 0.4145, 0.389, 0.5468], ["O", 0.3285, 0.091, 0.885], ["Be", 0.5901, 0.4652, 0.5598], ["O", 0.3768, 0.888, 0.4912], ["O", 0.2411, 0.2269, 0.8234], ["Be", 0.259, 0.3006, 0.7828], ["O", 0.9901, 0.0742, 0.9529], ["Be", 0.8499, 0.994, 0.5958], ["O", 0.2762, 0.2859, 0.8995], ["O", 0.1007, 0.1118, 0.7627], ["Be", 0.2259, 0.3991, 0.7078], ["Be", 0.9977, 0.889, 0.5918], ["O", 0.4958, 0.7695, 0.5466], ["Be", 0.79, 0.7393, 0.6034], ["O", 0.0016, 0.5249, 0.9163], ["Be", 0.0153, 0.5862, 0.8185], ["Be", 0.0677, 0.2022, 0.5358], ["Be", 0.9438, 0.1797, 0.78], ["O", 0.7384, 0.9774, 0.6256], ["Be", 0.0616, 0.994, 0.7434], ["Be", 0.7942, 0.7503, 0.7027], ["Be", 0.752, 0.0883, 0.8063], ["Be", 0.3613, 0.971, 0.7938], ["Be", 0.4015, 0.8569, 0.7217], ["Be", 0.0599, 0.8504, 0.8977], ["O", 0.637, 0.6278, 0.9776], ["O", 0.9279, 0.8708, 0.8948], ["O", 0.0278, 0.6542, 0.7765], ["O", 0.6906, 0.2992, 0.6682], ["O", 0.3541, 0.3793, 0.4998], ["Be", 0.8892, 0.1671, 0.5355], ["Be", 0.4227, 0.7154, 0.6671], ["O", 0.1799, 0.9693, 0.6596], ["Be", 0.0801, 0.7553, 0.536], ["O", 0.7634, 0.6138, 0.7997], ["O", 0.0829, 0.8181, 0.8464], ["O", 0.6516, 0.2299, 0.7387], ["Be", 0.5045, 0.5594, 0.6284], ["O", 0.8651, 0.8923, 0.4908], ["O", 0.9824, 0.2324, 0.5733], ["O", 0.1425, 0.4861, 0.5335], ["Be", 0.8441, 0.8188, 0.9259], ["Be", 0.314, 0.2269, 0.5934], ["O", 0.0872, 0.3658, 0.8651], ["O", 0.1074, 0.1326, 0.8801], ["O", 0.4281, 0.235, 0.7053], ["Be", 0.7693, 0.3707, 0.5442], ["Be", 0.346, 0.2132, 0.8591], ["Be", 0.9322, 0.2212, 0.69], ["O", 0.6468, 0.8058, 0.7735], ["Be", 0.1656, 0.7137, 0.8678], ["O", 0.8608, 0.3709, 0.8804], ["Be", 0.741, 0.5123, 0.6102], ["Be", 0.9549, 0.7431, 0.6653], ["Be", 0.8322, 0.6961, 0.8231], ["O", 0.1822, 0.3214, 0.7443], ["O", 0.6931, 0.2034, 0.8203], ["O", 0.8132, 0.4919, 0.6547], ["O", 0.8469, 0.8223, 0.8139], ["O", 0.232, 0.1876, 0.629], ["O", 0.7011, 0.4755, 0.5307], ["O", 0.1572, 0.9438, 0.9096], ["O", 0.2838, 0.766, 0.8821], ["O", 0.567, 0.6023, 0.7663], ["Be", 0.4493, 0.0866, 0.9062], ["Be", 0.5851, 0.5807, 0.7177], ["O", 0.1177, 0.5893, 0.8536], ["Be", 0.6055, 0.2267, 0.8574], ["O", 0.2181, 0.9894, 0.8221], ["Be", 0.6798, 0.0647, 0.5422], ["O", 0.3376, 0.4558, 0.7172], ["Be", 0.5291, 0.2112, 0.5721], ["O", 0.9647, 0.2313, 0.8233], ["Be", 0.2857, 0.3927, 0.928], ["Be", 0.294, 0.4441, 0.6206], ["O", 0.5887, 0.0956, 0.668], ["O", 0.6703, 0.9194, 0.5431], ["Be", 0.6501, 0.9078, 0.5945], ["O", 0.0826, 0.8807, 0.7668], ["O", 0.7347, 0.7468, 0.9145], ["O", 0.82, 0.0586, 0.5511], ["Be", 0.9322, 0.3448, 0.5989], ["O", 0.5222, 0.9227, 0.6139], ["O", 0.0709, 0.6613, 0.5701], ["O", 0.4742, 0.5314, 0.5373], ["Be", 0.4656, 0.8632, 0.9381], ["O", 0.6729, 0.2269, 0.9003], ["Be", 0.7229, 0.634, 0.9395], ["Be", 0.6414, 0.7788, 0.5442], ["O", 0.3054, 0.3603, 0.5791], ["Be", 0.5691, 0.9839, 0.8453], ["O", 0.3359, 0.7981, 0.6852], ["Be", 0.8818, 0.4681, 0.9116], ["O", 0.3559, 0.388, 0.9701], ["Be", 0.7901, 0.5813, 0.5371], ["O", 0.8683, 0.8286, 0.9747], ["O", 0.8235, 0.612, 0.591], ["O", 0.1071, 0.7079, 0.4912], ["Be", 0.0877, 0.7176, 0.6179], ["O", 0.2176, 0.7749, 0.6183], ["O", 0.9062, 0.5024, 0.7286], ["Be", 0.0131, 0.7754, 0.7571], ["Be", 0.4567, 0.3447, 0.8164], ["Be", 0.8767, 0.0754, 0.9277], ["O", 0.8263, 0.1317, 0.6941], ["O", 0.6868, 0.9833, 0.8228], ["Be", 0.916, 0.5526, 0.6254], ["Be", 0.6568, 0.0877, 0.6263], ["Be", 0.814, 0.9217, 0.5354], ["Be", 0.4276, 0.6522, 0.5449], ["Be", 0.1644, 0.2622, 0.8661], ["O", 0.4462, 0.7011, 0.826], ["O", 0.6574, 0.7718, 0.5967], ["Be", 0.4088, 0.7438, 0.8698], ["Be", 0.0159, 0.532, 0.5581], ["Be", 0.9407, 0.4024, 0.7582], ["O", 0.5533, 0.4301, 0.724], ["O", 0.8769, 0.149, 0.8887], ["Be", 0.4274, 0.3618, 0.7292], ["O", 0.0851, 0.7186, 0.916], ["O", 0.631, 0.1322, 0.5823], ["O", 0.5, 0.4638, 0.8143], ["Be", 0.0385, 0.9657, 0.6603], ["O", 0.1972, 0.1282, 0.9599], ["O", 0.3676, 0.8551, 0.7671], ["O", 0.8549, 0.0783, 0.7741], ["Be", 0.706, 0.1816, 0.6958], ["O", 0.7551, 0.0429, 0.9429], ["O", 0.3458, 0.8949, 0.9508], ["Be", 0.3986, 0.1863, 0.7498], ["O", 0.3391, 0.0861, 0.7685], ["Be", 0.2158, 0.8725, 0.5817], ["O", 0.2988, 0.6733, 0.5501], ["Be", 0.9842, 0.1613, 0.8628], ["O", 0.2232, 0.5571, 0.6097], ["Be", 0.63, 0.8689, 0.73], ["O", 0.1792, 0.2558, 0.5249], ["O", 0.8116, 0.2682, 0.5185], ["Be", 0.8694, 0.0416, 0.7246], ["O", 0.9366, 0.456, 0.8062], ["Be", 0.089, 0.2263, 0.7334], ["Be", 0.941, 0.8131, 0.8494], ["O", 0.4992, 0.7823, 0.9018], ["O", 0.3897, 0.046, 0.6548], ["O", 0.7984, 0.3799, 0.5919], ["O", 0.8221, 0.7677, 0.652], ["O", 0.1146, 0.6146, 0.9895], ["O", 0.4137, 0.1481, 0.5815], ["Be", 0.2995, 0.6764, 0.6027], ["Be", 0.1044, 0.0683, 0.9269], ["O", 0.9317, 0.734, 0.7169], ["Be", 0.802, 0.4894, 0.8008], ["O", 0.7223, 0.6969, 0.5196], ["Be", 0.2988, 0.1744, 0.9283], ["Be", 0.7896, 0.3465, 0.6422], ["Be", 0.2406, 0.8513, 0.6588], ["O", 0.5211, 0.8943, 0.7047], ["O", 0.6217, 0.1041, 0.4974], ["O", 0.4109, 0.4704, 0.6393], ["Be", 0.2088, 0.0351, 0.8691], ["O", 0.9235, 0.6623, 0.8535], ["Be", 0.962, 0.1656, 0.6164], ["O", 0.2065, 0.4968, 0.9264], ["Be", 0.2578, 0.071, 0.6515], ["Be", 0.0102, 0.632, 0.887], ["Be", 0.3968, 0.8614, 0.5383], ["Be", 0.591, 0.4667, 0.7754], ["Be", 0.2616, 0.861, 0.9147]]}, "definitions": "The barrier for holes is the channel's valence edge less the insulator's, and that for electrons is the insulator's conduction edge less the channel's. By our own rule, the glass's valence edge passes over one filled level for every 20 anions, which in oxides usually puts it 0.2 to 0.7 eV under the highest, and with nitrogen can put it further. Its conduction edge passes over up to as many empty levels that are spread over fewer than ten atoms.", "run_times": ["r²SCAN and HSE06 on the channel's crystal in our DFT code (8 atoms): 28 s on 16 vCPUs (AMD EPYC).", "melt, quench and vibrations of the glass with PET-MAD, 6 runs (152 atoms): 3,662 to 5,825 s each on 4 vCPUs (AMD EPYC).", "r²SCAN relaxation of the glass in our DFT code, 6 runs (152 atoms): 61 to 230 s each on 16 vCPUs (AMD EPYC, Intel Xeon).", "levels of the glass in our DFT code, once with HSE06 and twice with dielectric-dependent PBE0, 6 runs (152 atoms): 126 to 235 s each on 16 vCPUs (AMD EPYC, Intel Xeon).", "melt and quench of the insulator on the channel with PET-MAD, 10 runs (310 atoms): 820 to 2,294 s each on 16 vCPUs (AMD EPYC, Intel Xeon).", "r²SCAN relaxation of the stack in our DFT code, 10 runs (310 atoms): 160 to 337 s each on 16 vCPUs (AMD EPYC, Intel Xeon)."]}